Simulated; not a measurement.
{"formula": "Cs4NaMn3Br12", "space_group": "Im-3m", "property": "relaxed structure and formation energy", "method": {"name": "r²SCAN+U+rVV10 (U = 1.7 eV on Mn)", "program": "dft", "known_error": "On oxides and halides with a U in our tests, it missed measured formation enthalpies by 0.03 eV per atom and volumes by 2% on average. Its competing phases and elements may have used any of our builds. Put on one zero, their energies agreed within 0.13 meV per atom in nine of ten, but about one magnetic run in fifty ended in another state."}, "notes": ["A learned potential took the relaxation's first steps, and DFT finished it. No distortion of lower symmetry was looked for, except any that an order of spins or orbitals brings, so the crystal may be unstable against one.", "The hull is built from a list of measured and predicted phases of these elements, in the same method. Most of those were relaxed by a learned potential and then loosely by DFT, which in a few left the potential's cell as it was.", "The energies of the metals with a U, and of O₂, F₂ and Cl₂, each have a shift that is fitted to measured formation enthalpies.", "The states at the Fermi level are averaged over about 0.1 eV.", "A label such as Br1 counts that element's sites, in the structure's order.", "The formation energy is relative to bcc Cs, bcc Na, Mn's fitted energy and solid Br₂.", "Our list of phases has no other structure of this formula, so none was compared.", "r²SCAN+U+rVV10 can choose the wrong magnetic order, or give one to a crystal that really has none."], "caution": "Some of these results are doubtful; see the notes after them.", "structure": {"cell": {"a": 10.789}, "sites": [["Cs", "8c", 0.25, 0.25, 0.25], ["Na", "2a", 0, 0, 0], ["Mn", "6b", 0, 0.5, 0.5], ["Br", "12d", 0.25, 0, 0.5], ["Br", "12e", 0.2639, 0, 0]], "relaxed_in": "r²SCAN+U+rVV10 (U = 1.7 eV on Mn)", "before_relaxation": {"source": "a calculated one from the Alexandria database", "space_group": "Im-3m", "cell": {"a": 10.98}, "sites": [["Cs", "8c", 0.25, 0.25, 0.25], ["Na", "2a", 0, 0, 0], ["Mn", "6b", 0, 0.5, 0.5], ["Br", "12d", 0.25, 0, 0.5], ["Br", "12e", 0.2692, 0, 0]]}}, "values": {"formation_energy_eV_per_atom": -1.607, "energy_above_hull_meV_per_atom": 18, "band_gap_eV": 0.0, "states_at_fermi_level_per_eV_per_atom": 0.26, "unenhanced_sommerfeld_coefficient_mJ_per_K2_per_mol_of_atoms": 0.62, "density_g_per_cm3": 4.44, "volume_Å3_per_atom": 31.4, "magnetic_order": "ferromagnetic", "kind_of_order_is_decided_in_this_method": true, "net_moment_μB_per_formula_unit": 14.0, "dimensions_of_bonding": 3, "is_polar": false, "nearest_neighbours_Å": {"Mn–Br": 2.55, "Na–Br": 2.85, "Cs–Br": 3.81}, "neighbours": {"Cs": "12 Br (6 at 3.81 and 6 at 3.82 Å) [CsBr₁₂ cuboctahedron]", "Na": "6 Br at 2.85 Å [NaBr₆ octahedron]", "Mn": "6 Br (2 at 2.55 and 4 at 2.70 Å) [MnBr₆ octahedron]", "Br1": "2 Mn at 2.70 Å (180° apart) and 4 Cs at 3.81 Å", "Br2": "1 Mn at 2.55 Å, 1 Na at 2.85 Å and 4 Cs at 3.82 Å"}, "lowest_mixture_of_other_formulas": [{"formula": "CsMnBr3", "space_group": "P6_3/mmc", "share_of_atoms": 0.75, "formation_energy_eV_per_atom": -1.643, "structure_is_from": "the Materials Project"}, {"formula": "CsBr3", "space_group": "Pnma", "share_of_atoms": 0.1, "formation_energy_eV_per_atom": -1.102, "structure_is_from": "the Materials Project"}, {"formula": "NaBr", "space_group": "Fm-3m", "share_of_atoms": 0.1, "formation_energy_eV_per_atom": -1.8, "structure_is_from": "the Materials Project"}, {"formula": "CsBr", "space_group": "Pm-3m", "share_of_atoms": 0.05, "formation_energy_eV_per_atom": -2.06, "structure_is_from": "the Materials Project"}], "energy_above_that_mixture_meV_per_atom": 18}, "notes_on_the_results": {"notes": ["Through its 6 Br, Na shares corners with 6 Mn. Through its 6 Br, Mn shares corners with 2 Na and 4 Mn (Mn–Br–Mn 180°). That count leaves out Cs.", "Occupations of the d shells' natural orbitals, out of 1 for each spin, with U = 1.7 eV on Mn: Mn, majority 1.00 × 3, 0.97, 0.94 and minority 0.13, 0.09, 0.04 × 2, 0.03.", "The electrons with a U may settle in several states, and this is the lowest that a search found in this cell.", "Its Fermi level lies about 0.2 eV below a gap of about 3.0 eV, with 1 hole between them for every 20 atoms. A functional without exact exchange, or a high symmetry, can spread out a carrier that the real crystal traps.", "The crystal comes out as a metal with its U, which suits insulators: a U favours moments, and an order of charges or orbitals that would open a gap can be missed."]}, "run_times": {"relaxation_and_ground_state": ["The learned potential PET-OMat, first guess at the structure, which DFT may not use (20 atoms): 7 s on 4 vCPUs (AMD EPYC).", "r²SCAN+U+rVV10 single point, 7 runs (20 atoms, spin-polarised): from 18 s (2×2×2 k-mesh, light settings) to 38 s (3×3×3 k-mesh, light settings) on 4 vCPUs (Intel Xeon), summing to 3.4 min.", "r²SCAN+U+rVV10 single point, 10 runs (spin-polarised): from 10 s (20 atoms, 6×6×6 k-mesh) to 3.0 min (80 atoms, 64 k-points) on 16 vCPUs, summing to 6.7 min.", "r²SCAN+U+rVV10 search for the lowest filling of the orbitals, 2 runs (20 atoms, 2×2×2 k-mesh, spin-polarised, light settings): 49 to 76 s each on 4 vCPUs (Intel Xeon).", "r²SCAN+U+rVV10 relaxation, 3 runs (spin-polarised): from 26 s (20 atoms, 4×4×4 k-mesh, 4 steps) to 83 s (80 atoms, 16 k-points, 6 steps) on 16 vCPUs (Intel Xeon), summing to 2.4 min.", "r²SCAN+U+rVV10 single point with band energies, 2 runs (20 atoms, 256 k-points, spin-polarised): 33 s (bands at 11 k-points) and 46 s (bands at 32 k-points) on 16 vCPUs (Intel Xeon).", "Together these used 3.1 vCPU-hours."]}}